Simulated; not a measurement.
{"formula": "BaV(PO4)2", "space_group": "C2/m", "property": "lattice thermal conductivity", "of": {"temperature_K": 300}, "method": {"name": "the phonons' Boltzmann equation with three-phonon, four-phonon and isotope scattering but none by spins, and wave-like tunnelling between branches, on forces from r²SCAN+U", "program": "The DFT code, phono3py 4.13 and FourPhonon 1.3, with our own scripts for the force constants", "known_error": "In our test of r²SCAN near 300 K on 44 crystals that are bonded in three dimensions, it lay typically 13% above single crystals' measured values and 50% above polycrystals', and one in ten was off by a factor of 2. None of those was a metal or a magnet, or held hydrogen."}, "notes": ["The crystal is taken as perfectly ordered, and any mixing of its elements on one kind of site, as in a solid solution, would usually lower the conductivity, and greatly if their masses differ widely.", "The conductivity is a mean over directions, for the perfect lattice as it is at 0 K, whether or not that survives to this temperature.", "The force constants were fitted to the forces in 58 randomly displaced supercells, with Born charges found by perturbation theory with PBEsol+U, on the crystal as relaxed in that, with a U of 2.4 eV on V.", "The strongest bonds set the cubic forces' share, which says little of a loosely held atom.", "The carriers' medians are weighted by the heat that each mode carries, and that of the free path needn't be the product of the other two. These medians follow whichever modes still carry the heat, so more scattering can raise them.", "The carriers' speed along a direction is only its part that way, and the figures that name no direction are of the mean.", "Branches are counted from the lowest at each wavevector.", "The phonons' mesh has 630 wavevectors, and a listed mode's share of the heat is that of all its equivalent wavevectors together. The modes nearest Γ also stand for the longer waves that the mesh misses, so their shares, and those of the lowest frequencies, depend on the mesh. The four-phonon rates are sampled at random, so the lifetime and share of a mode that is scattered mostly that way can be far off.", "Tunnelling between branches is in the conductivity, and is left out of the shares of the heat and of the medians.", "An element's sites are numbered in the order in which the structure lists them.", "The heat capacity and the diffusivity too are the vibrations' alone.", "Wavevectors q are in the reciprocal axes of the conventional cell.", "The remaining notes are on the crystal's structure and ground state.", "r²SCAN+U can choose the wrong magnetic order, or give one to a crystal that really has none.", "A U can give moments to a compound with one d electron that really has none, as it does the metal SrVO₃, and VO₂, whose ions really pair."], "values": {"conductivity_W_per_m_K": 2.5, "conductivity_by_axis_W_per_m_K": {"a": 2.3, "b": 3.5, "c": 1.7}, "isotopically_pure_conductivity_W_per_m_K": 2.5, "conductivity_in_100_nm_grains_W_per_m_K": 2.2, "conductivity_by_axis_within_one_100_nm_grain_W_per_m_K": {"a": 2.0, "b": 3.3, "c": 1.3}, "frequency_below_which_heat_is_carried_in_100_nm_grains_cm-1": {"50%": 135, "90%": 401}, "percent_of_heat_by_the_lowest_three_branches_in_100_nm_grains": 38, "lattice_thermal_diffusivity_mm2_per_s": 1.2, "isochoric_heat_capacity_MJ_per_m3_K": 2.03, "heat_carriers": {"median_free_path_nm": 3.8, "median_speed_km_per_s": 2.7, "median_lifetime_ps": 1.4, "percent_of_heat_capacity_that_carries_half_the_heat": 4.5}, "heat_carriers_along_the_best_direction": {"median_speed_km_per_s": 2.5, "median_lifetime_ps": 1.0, "percent_of_heat_capacity_that_carries_half_the_heat": 4.0}, "heat_carriers_along_the_worst_direction": {"median_speed_km_per_s": 2.0, "median_lifetime_ps": 4.8, "percent_of_heat_capacity_that_carries_half_the_heat": 0.35}, "frequency_below_which_heat_is_carried_cm-1": {"50%": 101, "90%": 372}, "percent_of_heat_by_frequency_cm-1": {"0 to 50": 29, "50 to 100": 21, "100 to 150": 10, "150 to 200": 9, "200 to 250": 9, "250 to 300": 4, "300 to 350": 6, "350 to 400": 3, "400 to 450": 2, "450 to 500": 2, "over 500": 5}, "percent_of_heat_by_branch": {"1": 12, "2": 16, "3": 17, "4": 4, "5": 5, "6": 3, "7 to 36": 42}, "modes_that_carry_the_most_heat": [{"branch": 3, "at": "q = (0, 0, 1/7)", "equivalent_wavevectors": 2, "frequency_cm-1": 34, "speed_km_per_s": 5.5, "lifetime_ps": 21, "percent_of_heat": 3.5}, {"branch": 3, "at": "q = (0, 1/9, 0)", "equivalent_wavevectors": 2, "frequency_cm-1": 48, "speed_km_per_s": 5.6, "lifetime_ps": 13, "percent_of_heat": 2.7}, {"branch": 3, "at": "q = (1/5, 0, 0)", "equivalent_wavevectors": 2, "frequency_cm-1": 41, "speed_km_per_s": 4.8, "lifetime_ps": 10, "percent_of_heat": 1.9}, {"branch": 1, "at": "q = (0, 1/9, 1/7)", "equivalent_wavevectors": 4, "frequency_cm-1": 31, "speed_km_per_s": 3.0, "lifetime_ps": 17, "percent_of_heat": 1.7}, {"branch": 2, "at": "q = (1/5, 0, 0)", "equivalent_wavevectors": 2, "frequency_cm-1": 29, "speed_km_per_s": 3.0, "lifetime_ps": 24, "percent_of_heat": 1.7}, {"branch": 1, "at": "q = (1/5, 0, 0)", "equivalent_wavevectors": 2, "frequency_cm-1": 26, "speed_km_per_s": 3.4, "lifetime_ps": 18, "percent_of_heat": 1.6}, {"branch": 1, "at": "q = (1/5, 0, −1/7)", "equivalent_wavevectors": 2, "frequency_cm-1": 28, "speed_km_per_s": 2.8, "lifetime_ps": 30, "percent_of_heat": 1.5}, {"branch": 2, "at": "q = (0, 1/9, 0)", "equivalent_wavevectors": 2, "frequency_cm-1": 26, "speed_km_per_s": 3.5, "lifetime_ps": 18, "percent_of_heat": 1.4}], "heat_capacity_weighted_anharmonic_linewidth_percent_of_frequency": 3.4, "cubic_forces_at_classical_thermal_displacements_percent_of_harmonic": 13, "four_phonon_percent_of_heat_carrying_phonons_scattering": 19, "tunnelling_percent_of_conductivity": 12}, "structure": {"cell": {"a": 8.104, "b": 5.202, "c": 7.749, "beta": 95.49}, "sites": [["Ba", "2a", 0, 0, 0], ["V", "2c", 0, 0, 0.5], ["P", "4i", 0.3699, 0, 0.7046], ["O", "4i", 0.2246, 0, 0.5596], ["O", "4i", 0.3151, 0, 0.8858], ["O", "8j", 0.0254, 0.257, 0.3192]], "relaxed_in": "r²SCAN+U (U = 1 eV on V)", "starting_structure": "a calculated one, made by putting other elements into a structure from the Materials Project or the Crystallography Open Database and relaxing it with the learned potential PET-OMat"}, "ground_state": {"method": "r²SCAN+U", "program": "dft", "energy_above_hull_meV_per_atom": 0, "magnetic_order": "antiferromagnetic"}, "notes_on_the_results": {"notes": ["The forces are those of the antiferromagnetic state that was calculated, at 0 K. Its spins or orbitals then have less symmetry than the crystal, so the fit averages the force constants over their domains, and misses the harmonic forces by 0.5%. Heat that the spins carry is left out, and so is their scattering of phonons. That scattering would lower the lattice's part, above all where the spins are disordered. In our test at 300 K, MnF₂, MnO and MnTe, and NiO and Fe₂O₃ with a U, came out at 0.7 to 1.4 times their measured conductivities, but Cr₂O₃ at 3.4 times.", "The conductivity would be 30% higher without four-phonon scattering, and 1% lower in the relaxation-time approximation.", "Our own correction for the longest sound waves, which phono3py's mesh samples poorly, gives 9% of the conductivity.", "The grains' walls are taken to scatter every phonon. The conductivity in grains includes 0.30 W/(m K) of tunnelling, which was calculated again with the walls' scattering added to the modes' widths. The values by axis within one grain include tunnelling.", "Tunnelling isn't calculated again for the mean values without four-phonon scattering and with one isotope of each element, but is held at 0.29 W/(m K).", "By the fitted force constants, the lowest optical mode at Γ is 77 cm⁻¹, moving the atoms mostly along b, with 59% of its kinetic energy on Ba and 26% on O (13% on O2); and the lowest mode of the waves that double the cell, at q = (1, 0, 1/2), is 26 cm⁻¹, moving the atoms mostly along b, with 67% of its kinetic energy on Ba and 31% on O (25% on O3). Under 40 cm⁻¹ the fit can be off by tens of cm⁻¹, and can hide a weak instability. A mode can be low because its atoms are heavy, so these shares needn't show which atom is held most loosely.", "A separate calculation of its harmonic spectrum, by frozen waves, found no imaginary mode at its own wavevectors."]}, "run_times": {"this_property": ["Drawing of randomly displaced supercells: 3 s on 4 vCPUs (AMD EPYC).", "r²SCAN+U single point, 62 runs (spin-polarised): from 28 s (72 atoms, 8 k-points) to 2.5 min (120 atoms, 9 k-points) on 16 vCPUs (AMD EPYC), summing to 58 min.", "PBEsol+U single point, 3 runs (24 atoms, spin-polarised): from 9 s (45 k-points) to 25 s (128 k-points) on 16 vCPUs (AMD EPYC), summing to 46 s.", "PBEsol+U single point, 2 runs (24 atoms, 16 k-points, spin-polarised, light settings): 13 s each on 4 vCPUs (AMD EPYC).", "PBEsol+U search for the lowest filling of the orbitals, 2 runs (24 atoms, 12 k-points, spin-polarised, light settings): 11 to 54 s each on 4 vCPUs (AMD EPYC).", "PBEsol+U relaxation (24 atoms, 45 k-points, spin-polarised, 8 steps): 27 s on 16 vCPUs (AMD EPYC).", "PBEsol+U single point with band energies, 2 runs (24 atoms, 128 k-points, spin-polarised): 32 s (bands at 75 k-points) and 46 s (bands at 146 k-points) on 16 vCPUs (AMD EPYC).", "PBEsol+U DFPT permittivity and Born charges with their ground state (24 atoms, 96 k-points, further k-points of its own for the field's response, spin-polarised): 77 s on 16 vCPUs (AMD EPYC).", "phono3py and FourPhonon, phonon Boltzmann transport with three-phonon scattering and randomly sampled four-phonon processes, after a fit of force constants to given forces (12 atoms, 630 three-phonon q-points): 6.5 min on 16 vCPUs (Intel Xeon).", "Together these used 18 vCPU-hours."]}}